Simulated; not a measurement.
{"formula": "PbCo2(HPO4)(PO4)(OH)·H2O", "space_group": "P2_1/m", "property": "effective masses", "method": {"name": "r²SCAN+U without spin–orbit coupling or phonons, as the bare bands' conductivity masses, averaged over each edge's carriers at 300 K", "program": "The DFT code and BoltzTraP2 26.3.1"}, "notes": ["A carrier's mass is the harmonic mean over directions.", "The distance to the next band is the least at one k-point, among the states within 0.1 eV of the edge.", "The masses are averaged over magnetic domains.", "A density-of-states mass is that of one band with both spins which would hold as many carriers.", "Spin–orbit coupling on its heavy atoms can change the masses markedly.", "The moments are held in their order, which a real crystal may have lost at 300 K. Another order, even of nearly the same energy, can halve or double a heavy mass.", "Values are capped at 50 mₑ. A heavier mass is only rough, and the interpolation's noise can make it far too light.", "These masses can depend strongly on the U, and with the same U two codes differed by a quarter in one of our tests. Real carriers in such a crystal may hop as small polarons, which are left out.", "Coordinates of k are in the reciprocal axes of the conventional cell.", "The remaining notes are on the crystal's structure and ground state.", "In our tests on oxides, the gap in r²SCAN with a U missed measured ones by 0.5 eV on average, and was about as often too wide as too narrow.", "r²SCAN+U can choose the wrong magnetic order, or give one to a crystal that really has none."], "caution": "Some of these results are doubtful; see the notes after them.", "values": {"electron_mass_mₑ": "over 50", "electron_masses_by_direction_mₑ": {"at 6° from c": "over 50", "along b": "over 50", "at 6° from the normal to the bc plane": "over 50"}, "electron_density_of_states_mass_mₑ": 21, "effective_density_of_conduction_states_at_300_K_per_cm3": 2.4e+21, "conduction_bottom_at": "Γ", "distance_to_the_next_conduction_band_of_its_spin_eV": 0.0, "distance_to_the_conduction_bottom_of_the_other_spin_eV": 0.18, "hole_mass_mₑ": 10, "hole_masses_by_direction_mₑ": {"along b": 4.0, "at 19° from the normal to the ab plane": 27, "at 19° from a": "over 50"}, "hole_density_of_states_mass_mₑ": 11, "effective_density_of_valence_states_at_300_K_per_cm3": 9.5e+20, "valence_top_at": "Γ", "distance_to_the_next_valence_band_of_its_spin_eV": 0.06, "distance_to_the_valence_top_of_the_other_spin_eV": 0.0}, "structure": {"cell": {"a": 7.45, "b": 6.302, "c": 8.927, "beta": 114.03}, "sites": [["Pb", "2e", 0.4905, 0.25, 0.2651], ["Co", "2a", 0, 0, 0], ["Co", "2c", 0, 0, 0.5], ["H", "2e", 0.0521, 0.25, 0.2849], ["H", "2e", 0.2531, 0.25, 0.4623], ["H", "2e", 0.589, 0.25, 0.8825], ["H", "2e", 0.8075, 0.25, 0.1087], ["P", "2e", 0.2741, 0.25, 0.8248], ["P", "2e", 0.7106, 0.25, 0.6614], ["O", "2e", 0.1078, 0.25, 0.4123], ["O", "2e", 0.1793, 0.25, 0.9485], ["O", "2e", 0.4961, 0.25, 0.5347], ["O", "2e", 0.5052, 0.25, 0.9424], ["O", "2e", 0.842, 0.25, 0.5634], ["O", "2e", 0.9361, 0.25, 0.1075], ["O", "4f", 0.2341, 0.0472, 0.7229], ["O", "4f", 0.2509, 0.5525, 0.2265]], "relaxed_in": "r²SCAN+U (U = 2.3 eV on Co)", "starting_structure": "a measured one from the Crystallography Open Database"}, "ground_state": {"method": "r²SCAN+U", "program": "dft", "energy_above_hull_meV_per_atom": 0, "magnetic_order": "ferrimagnetic", "kind_of_order_is_decided_in_this_method": false}, "notes_on_the_results": {"notes": ["Electrons, whose edge lies at Γ: 130 mₑ at 6° from c, 140 along b and 750 at 6° from the normal to the bc plane, with a harmonic mean of 180. Their density-of-states mass, that of one band with both spins which would hold as many carriers as all their valleys do, is 21.0 mₑ. At the edge's own wavevector, the next band of its spin lies 0.02 eV higher. Among the states within 0.1 eV of the edge, that vertical distance falls to zero. The other spin's edge lies about 0.18 eV higher.", "Holes, whose edge lies at Γ: 4.03 mₑ along b, 27.2 at 19° from the normal to the ab plane and 150 at 19° from a, with a harmonic mean of 10.3. Their density-of-states mass, that of one band with both spins which would hold as many carriers as all their valleys do, is 11.2 mₑ. At the edge's own wavevector, the next band of its spin lies 0.29 eV lower. Among the states within 0.1 eV of the edge, that vertical distance falls to about 0.06 eV. The other spin's edge lies at about the same level.", "HSE06 puts the conduction bottom at zone-boundary point k = (0.5, 0, 0), so the electrons' masses may differ from these.", "HSE06 puts the valence top at zone-boundary point k = (0.5, 0, 0), so the holes' masses may differ from these.", "The remaining notes are on the crystal's structure and ground state.", "The magnetic order is undecided, since the lowest states are too close to rank with confidence."], "on_the_method": {"known_error": "We have no test on magnets or on bands as narrow as its electrons' and holes', whose masses depend strongly on the functional and the U, and whose real carriers often hop as small polarons."}}, "run_times": {"this_property": ["r²SCAN+U single point with band energies, 6 runs (38 atoms, 120 k-points, spin-polarised): from 64 s (bands at 1 k-point) to 2.4 min (bands at 320 k-points) on 16 vCPUs (AMD EPYC), summing to 10 min.", "BoltzTraP2, band interpolation and Boltzmann transport (38 atoms, 15 bands, 400 irreducible k-points): 10 s on 4 vCPUs (AMD EPYC).", "Together these used 2.8 vCPU-hours."]}}